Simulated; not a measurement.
{"formula": "Cs2KYF6", "space_group": "Fm-3m", "property": "spin–orbit splittings at the band edges", "method": {"name": "r²SCAN with spin–orbit coupling", "program": "dft", "known_error": "In our tests on 11 semiconductors with no atom heavier than tellurium, r²SCAN's split-off energies were typically 5% under the measured ones (in Carrier and Wei, arXiv:cond-mat/0403409), while its gaps are usually too narrow, and its spin splittings have had only one test against measurement (Sakano et al., arXiv:1205.3005)."}, "notes": ["The bands, and so the gap, were made self-consistent with spin–orbit coupling, with no atom moved.", "The crystal has an inversion, which with time reversal keeps every level twofold, so no band's spins are split.", "The remaining notes are on the crystal's structure and ground state.", "The gap of a halide in r²SCAN is typically 25 to 35% too narrow, by our tests."], "values": {"r²SCAN_gap_without_the_coupling_eV": 7.56, "r²SCAN_gap_with_the_coupling_eV": 7.55, "valence_top_at": "Γ", "conduction_bottom_at": "Γ", "valence_spin_splitting_meV": 0, "valence_spin_splitting_coefficient_α_eV_Å": 0, "conduction_spin_splitting_meV": 0, "conduction_spin_splitting_coefficient_α_eV_Å": 0}, "structure": {"cell": {"a": 9.436}, "sites": [["Cs", "8c", 0.25, 0.25, 0.25], ["K", "4a", 0, 0, 0], ["Y", "4b", 0.5, 0.5, 0.5], ["F", "24e", 0.2704, 0, 0]], "relaxed_in": "r²SCAN", "starting_structure": "a measured one from the Crystallography Open Database"}, "ground_state": {"method": "r²SCAN", "program": "dft", "energy_above_hull_meV_per_atom": 0, "magnetic_order": "none"}, "notes_on_the_results": {"notes": ["Without the coupling, the valence edge at Γ is a threefold level. With it, the second pair of levels there lies under 1 meV lower than the first, and the third 30 meV lower. The closest fit to one threefold level has a split-off energy of 30 meV. That doesn't count as a value, since without the coupling another level lies only 68 meV beyond it, and may be among those pairs.", "Without the coupling, the conduction edge isn't a threefold level that lies clear of the other bands, so it gets no split-off energy."]}, "run_times": {"this_property": ["r²SCAN+SOC single point with band energies (10 atoms, 4×4×4 k-mesh, with a search for the band edges over many further k-points): 5 s on 16 vCPUs (AMD EPYC)."]}}